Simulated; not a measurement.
{"formula": "C14H14BrNO4", "space_group": "P2_1", "property": "refractive index and optical absorption", "method": {"name": "r²SCAN+rVV10 by independent particles, moved to HSE06's gap, without excitons, local fields, phonons or spin–orbit coupling", "program": "dft", "known_error": "In our tests on three crystals of molecules or rare-gas atoms the refractive index was 6 to 9% too high, partly because their relaxed cells are denser than the measured ones."}, "notes": ["The onsets rest on HSE06's gap, which is too narrow in such crystals, and leave out excitons, which lower a real edge and so take back much of that error, or reverse it. In our two tests, that gap lay 0.3 and 0.4 eV above the measured edge of absorption.", "The remaining notes are on the crystal's structure and ground state.", "In a crystal of molecules, the gap in r²SCAN+rVV10 was typically 35 to 45% narrower than by G₀W₀ in our tests."], "values": {"refractive_index_at_long_wavelengths": 1.7, "electronic_permittivity": 2.88, "refractive_index_at_589_nm": 1.73, "refractive_index_at_589_nm_by_polarisation": {"at 5° from c": 1.7, "along b": 1.73, "nearly perpendicular to the bc plane": 1.75}, "birefringence_at_long_wavelengths": 0.047, "birefringence_at_589_nm": 0.05, "abbe_number": 30, "onset_of_direct_absorption_at_1_per_μm_eV": 3.49, "onset_above_band_gap_eV": 0.04, "onset_of_direct_absorption_at_10_per_μm_eV": 5.04, "direct_absorption_at_589_nm_per_μm": 0, "efficiency_of_an_ideal_solar_cell_0.5_μm_thick_by_direct_absorption_percent": 0.5}, "structure": {"cell": {"a": 10.104, "b": 5.307, "c": 12.851, "beta": 101.88}, "sites": [["C", "2a", 0.026, 0, 0.3711], ["C", "2a", 0.0308, 0.666, 0.2374], ["C", "2a", 0.1036, 0.773, 0.3447], ["C", "2a", 0.1167, 0.1077, 0.7655], ["C", "2a", 0.1218, 0.4567, 0.6339], ["C", "2a", 0.1535, 0.9605, 0.1542], ["C", "2a", 0.1598, 0.1037, 0.0642], ["C", "2a", 0.1921, 0.3414, 0.7406], ["C", "2a", 0.2518, 0.828, 0.3437], ["C", "2a", 0.265, 0.942, 0.2386], ["C", "2a", 0.2788, 0.2237, 0.0557], ["C", "2a", 0.3382, 0.5936, 0.3713], ["C", "2a", 0.3857, 0.0585, 0.2281], ["C", "2a", 0.3915, 0.1958, 0.1377], ["H", "2a", 0.0851, 0.4986, 0.2182], ["H", "2a", 0.0698, 0.1224, 0.0021], ["H", "2a", 0.0953, 0.6291, 0.4042], ["H", "2a", 0.1207, 0.9602, 0.707], ["H", "2a", 0.1299, 0.3237, 0.5702], ["H", "2a", 0.1623, 0.0316, 0.8437], ["H", "2a", 0.1692, 0.6331, 0.6181], ["H", "2a", 0.1964, 0.4814, 0.8035], ["H", "2a", 0.2963, 0.2947, 0.7371], ["H", "2a", 0.2841, 0.3378, -0.0132], ["H", "2a", 0.2889, 0.9688, 0.4048], ["H", "2a", 0.2929, 0.4223, 0.333], ["H", "2a", 0.4397, 0.6161, 0.3554], ["H", "2a", 0.4732, 0.0495, 0.2931], ["O", "2a", 0.032, 0.8517, 0.1559], ["O", "2a", 0.0809, 0.2025, 0.3948], ["O", "2a", 0.3654, 0.7161, 0.5506], ["O", "2a", 0.3821, 0.3203, 0.517], ["N", "2a", 0.363, 0.5399, 0.4891], ["Br", "2a", 0.4447, 0.8598, 0.8731]], "relaxed_in": "r²SCAN+rVV10", "starting_structure": "a measured one from the Crystallography Open Database"}, "ground_state": {"method": "r²SCAN+rVV10", "program": "dft", "energy_above_hull_meV_per_atom": 328, "magnetic_order": "none"}, "notes_on_the_results": {"notes": ["Every transition is moved up by 1.05 eV, which makes the least direct gap 3.47 eV, as in HSE06. That is also its band gap, to within 0.02 eV.", "The transition across r²SCAN+rVV10's least direct gap, at Γ, is forbidden or nearly so: its Kane energy 2|p|²/m is under 0.01 eV. The first transition at that point whose mean Kane energy is 1 eV or more lies 2.16 eV higher.", "Some polarisation reaches 1 per μm at 3.48 eV, and each has done so by 4.15 eV. But they don't all reach it at once until 4.74 eV.", "Up to 10 eV, the mean ε₂, smoothed by 0.1 eV, has 7 peaks, of which the lowest in energy and the most prominent are 1.6 at 5.2 eV, 3.6 at 5.7 eV, 2.6 at 6.2 eV and 3.0 at 6.6 eV.", "The remaining notes are on the crystal's structure and ground state.", "Its volume ends 8% smaller than in the measured structure from which it began. The calculation leaves out thermal and zero-point expansion."]}, "run_times": {"this_property": ["HSE06 single point with band energies (68 atoms, 18 k-points, bands at 7 k-points): 78 s on 32 vCPUs (Intel Xeon).", "r²SCAN+rVV10 single point with independent-particle optics (68 atoms, 30 k-points, 270 bands, k·p interpolation between the k-points): 74 s on 16 vCPUs (AMD EPYC).", "r²SCAN+rVV10 single point with independent-particle optics (68 atoms, 30 k-points, 1 k-point for the optics, 88 empty bands): 57 s on 16 vCPUs (AMD EPYC).", "Together these used 77 vCPU-minutes."]}}